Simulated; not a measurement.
{"formula": "La2Cu", "space_group": "Cmcm", "property": "orbital make-up of the electronic states", "method": {"name": "r²SCAN, with Löwdin's projections of the states", "program": "our DFT code", "known_error": "In our tests on 61 crystals, our DFT code and VASP agreed within 0.05 eV on a centre and 1 point on a share nine times in ten, but another choice of orbitals often changes a share by 10 to 60% of itself, and typically moves a centre by 0.1 eV, or by 0.3 for an early metal's d and 0.7 for a metal's p."}, "notes": ["Our DFT code projects the states on free atoms' orbitals, made orthogonal by Löwdin's method, and our own script averages over energy, so counts and shares are approximate.", "A shell's centre is the mean energy of the middle 80% of its filled states, over all its element's atoms, and its marks are the means around their 10% and 90% points. Its count includes its share of the bonds, so a formally empty shell has one too.", "Energies are from the Fermi level, and states are counted down to −12 eV, or −17 for La 5d. A shell may have gaps between its marks, so its centre is a mean and needn't be a level. Weight in a distant band can pull a mark far out, and the centre too.", "Densities of states are of both spins, and are converged to about 5%, except beside narrow peaks and in dips. Those at the Fermi level are averaged over about 0.1 eV, so beside a steep edge they take in its tail.", "The rest of the states lies in shells that aren't named, such as most elements' outer s, or in no orbital, as between the atoms. Most metals' empty p shells aren't projected on, so their neighbours' counts and shares take in part of that weight.", "The d shell of La is wide enough to take in part of the neighbours' states, so its weight in the filled states and at the Fermi level can be too high.", "The f shell of La is empty in the free atom, so its count is mixed in from other states, and its weight in the filled states and at the Fermi level depends much on the projection."], "caution": "The crystal's structure or ground state is in some doubt; see the notes after the results.", "values": {"filled_shells": {"La 5d": {"electrons_per_atom": 2.4, "centre_eV": -1.3, "lower_mark_eV": -3.4, "upper_mark_eV": -0.2}, "La 4f": {"electrons_per_atom": 0.1, "centre_eV": -1.04, "lower_mark_eV": -3.1, "upper_mark_eV": -0.1}, "Cu 3d": {"electrons_per_atom": 9.7, "centre_eV": -3.01, "lower_mark_eV": -3.3, "upper_mark_eV": -2.7}}, "states_at_the_fermi_level_per_eV_per_atom": 1.19, "mean_states_per_eV_per_atom_in_ranges_from_the_fermi_level": {"−1.5 to 0 eV": 1.0, "−0.3 to 0 eV": 1.13, "0 to 0.3 eV": 1.18, "0 to 1.5 eV": 1.32}, "shares_at_the_fermi_level_percent": {"La 5d": 72, "La 4f": 8, "Cu 3d": 4, "the rest": 16}, "states_at_the_fermi_level_per_eV_per_atom_of_its_element": {"La 5d": 1.29, "La 4f": 0.14, "Cu 3d": 0.14}}, "structure": {"cell": {"a": 3.719, "b": 17.085, "c": 5.38}, "sites": [["La", "4c", 0, 0.0708, 0.25], ["La", "4c", 0, 0.7835, 0.25], ["Cu", "4c", 0, 0.4241, 0.25]], "relaxed_in": "r²SCAN", "starting_structure": "a calculated one from the Alexandria database"}, "ground_state": {"method": "r²SCAN", "program": "our DFT code", "energy_above_hull_meV_per_atom": 71, "magnetic_order": "none"}, "notes_on_the_results": {"notes": ["Within 1.5 eV of the Fermi level the density of states, per eV and atom and averaged over about 0.1 eV, is highest (2.34) at the upper end of that range. Within 1.5 eV of the Fermi level it is lowest (0.74) at the lower end of that range.", "The remaining notes are on the crystal's structure and ground state.", "The crystal lies 71 meV per atom above another structure of this formula, one built by analogy with a form of La₂Au, in space group Pnma."]}, "run_times": {"this_property": ["Our DFT code, r²SCAN single point with density of states (6 atoms, 700 k-points, 3,888-point k-mesh for the density of states): 32 s on 16 vCPUs (AMD EPYC)."]}}